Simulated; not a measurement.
{"formula": "RbLiHgSe2", "space_group": "I-4m2", "property": "spin–orbit splittings at the band edges", "method": {"name": "r²SCAN with spin–orbit coupling", "program": "dft", "known_error": "In our tests on 11 semiconductors with no atom heavier than tellurium, r²SCAN's split-off energies were typically 5% under the measured ones (in Carrier and Wei, arXiv:cond-mat/0403409), while its gaps are usually too narrow, and its spin splittings have had only one test against measurement (Sakano et al., arXiv:1205.3005)."}, "notes": ["The bands, and so the gap, were made self-consistent with spin–orbit coupling, with no atom moved.", "The remaining notes are on the crystal's structure and ground state.", "Without spin–orbit coupling, a narrow gap in r²SCAN+rVV10 of a compound of Sb, Te, Hg or Tl can be too wide as well as too narrow."], "values": {"r²SCAN_gap_without_the_coupling_eV": 1.15, "r²SCAN_gap_with_the_coupling_eV": 1.1, "valence_top_at": "Γ", "conduction_bottom_at": "Γ", "valence_split_off_energy_eV": 0.28, "valence_spin_splitting_meV": 0, "valence_spin_splitting_coefficient_α_eV_Å": "under 0.05", "conduction_spin_splitting_meV": 0, "conduction_spin_splitting_coefficient_α_eV_Å": "under 0.05"}, "structure": {"cell": {"a": 4.308, "c": 14.197}, "sites": [["Rb", "2a", 0, 0, 0], ["Li", "2c", 0, 0.5, 0.25], ["Hg", "2d", 0, 0.5, 0.75], ["Se", "4e", 0, 0, 0.3622]], "relaxed_in": "r²SCAN+rVV10", "starting_structure": "a calculated one from the Alexandria database"}, "ground_state": {"method": "r²SCAN+rVV10", "program": "dft", "energy_above_hull_meV_per_atom": 0, "magnetic_order": "none"}, "notes_on_the_results": {"notes": ["Without the coupling, the valence edge at Γ has three levels within 174 meV. With it, the second pair of levels there lies 140 meV lower than the first, and the third 379 meV lower. That fits one threefold level which the crystal field has split, with a split-off energy of 281 meV, though the levels' orbitals weren't examined.", "Without the coupling, the conduction edge isn't a threefold level that lies clear of the other bands, so it gets no split-off energy.", "Spins at the valence edge: the band's two branches lie within 1 meV of each other. Near Γ they have no splitting that is linear in k, or one with a coefficient under 0.05 eV Å.", "Spins at the conduction edge: the band's two branches lie within 1 meV of each other. Near Γ they have no splitting that is linear in k, or one with a coefficient under 0.05 eV Å."]}, "run_times": {"this_property": ["r²SCAN single point, 2 runs (5 atoms): 8 s (64 k-points) and 13 s (288 k-points) on 4 vCPUs (Intel Xeon).", "r²SCAN single point with band energies, 2 runs (5 atoms, 64 k-points): 6 s (bands at 3 k-points) and 13 s (bands at 54 k-points) on 4 vCPUs (Intel Xeon).", "r²SCAN+SOC single point with band energies (5 atoms, 64 k-points, with a search for the band edges over many further k-points): 16 s on 16 vCPUs (Intel Xeon).", "Together these used 6.9 vCPU-minutes."]}}